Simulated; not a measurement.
{"stack_from_the_bottom_up": "CoSi(001) | 4 atomic planes of Ta(110) | CoSi(001)", "subject": "The electrical resistance and the adhesion of a thin crystalline layer between two conductors, as at the floor of a via in a chip's wiring.", "series": ["Conductors on both sides of 4 atomic planes of Ta(110) (what changes is the conductor, and with it the match of the lattices)", "Liners between two crystals of CoSi(001) (what changes is the liner, which is one sheet, a film of about 1 nm, or a few such films)"], "method": {"structure": "Plane-wave PAW r²SCAN in our DFT code, at 0 K, with a smooth cutoff centred on 510 eV and no spin–orbit coupling. The slab has 248 atoms and 95 Å², with vacuum beyond it and a dipole correction. Its crystals share one plane lattice, at which each bulk was relaxed along the normal. Each lead's outer planes keep that bulk's spacing, and the upper ones move as one block. The rest was relaxed with 10 k-points in the plane and 0.2 eV of Gaussian smearing, with spin. The candidate forms were ranked without spin, and only the lowest few were tried with it.", "search": "The learned potentials PET-MAD-XS and PET-MAD proposed forms, in 360 relaxations and short anneals. Those varied each crystal's translation and twin, and the number of each lead's atoms at its face (by whole formula units), which come from or go to its bulk. 2 of 2 independent searches ended within 0.01 J/m² of PET-MAD's lowest. r²SCAN relaxed 5 forms, and the lowest that kept both leads' crystals whole is given. The faces, their terminations and orientation, and the repeat were chosen, and not searched. The interfaces were kept sharp, so mixing and reaction weren't tried.", "resistance": "Landauer transmission at zero bias between two semi-infinite perfect crystals, from plane-wave PAW DFT in our DFT code, in r²SCAN, PBEsol and LDA, all on one structure. The junction's potential comes from a slab of 468 atoms, with about 15 Å or more of each crystal, k-points that span 38 Å or more, Fermi–Dirac occupations at 300 K and no search for lower electronic states. Each crystal's potential comes from a bulk run of its own. The plane waves fade out smoothly around 510 eV in r²SCAN, 390 eV in PBEsol and 510 eV in LDA. The conductance per area, G, is averaged over the electrons' energies at 300 K, with the atoms at rest, and is summed over 52 inequivalent k-points in r²SCAN, on a fixed mesh of 10×10. With G₁ and G₂ the perfect crystals' ballistic conductances, the specific resistance is 1/G − (1/G₁ + 1/G₂)/2, a formula that takes the arriving electrons' directions to be randomised. G is both spins' sum, as if they mixed freely in the crystals. 1 fΩ m² is 10⁻¹⁵ Ω m².", "adhesion": "The work of adhesion parts two materials. A bare lead is left with a perfect, pure face, for which any atoms come from or go to its bulk, and a film stays on its other side. Each half keeps the stack's plane lattice, and was shaken and relaxed by r²SCAN, with no search for reconstructions. The energies are single points with 20 k-points and 0.15 eV of smearing, extrapolated to none, each with a search for lower electronic states, which tries other magnetic orders in r²SCAN only. PBEsol and RPBE use r²SCAN's structures, scaled evenly to their own mean volume of the two leads."}, "checks_and_errors": {"resistance": "This method missed its lab check. On sharp joins of 27 pairs of elemental metals, the main method differed from the resistances measured in cold, mostly sputtered multilayers by a factor of 1.8 on average, with 16 too high, and several off by over threefold. A magnet counted by a quarter of the sum of its two spins' resistances. Without the 4 pairs that mix most in those samples the mean factor was 1.6. Where two pairs' measurements differ by over 75%, it ordered them rightly 83% of the time. Through a layer of h-BN it was many orders of magnitude under the one measurement, whose transferred sheet may not have been in clean contact. We found no usable measurement for a conducting liner, a residue or a compound's join. As a second code, SIESTA with TBtrans repeated 88 of our smaller junctions in PBEsol, on the same structures and by the same formula. Of those, 53 had a liner or residue, and 81 were drawn at random. It gave no result on 2 more. It hadn't finished 2 more. Our DFT code's whole resistance differed from SIESTA's by a median 1.9%, and by at most 17%.", "adhesion": "Works of adhesion missed our lab check, on 12 similar pairs, nearly all with Cu. Clean cells at 0 K differed from the measurements, most of which were made hot, by 99% of their size on average (10 too high).", "our_tests_of_these_stacks": "In 12 stacks, longer leads with refined k-points moved the resistance by under 4%, but by 9% through graphene. In eight, denser k-points moved the work by under 1%. Relaxing 4 Å more of each lead moved the work by up to 3%, and the resistance by up to 4% in six joins and by 5, 9 and 21% through three crystalline films. In 11 such stacks drawn at random, a search of twice the effort from another seed found a form over 0.01 J/m² lower once, by 0.08 J/m². The match matters more: Mo(001) | TiN(001) | Mo(001) had about three times the resistance and twice the adhesion with Mo[100] along TiN[110], atom for atom, as with their cube axes aligned, at 8:9 cells. ", "limits": "The film has no vacancies or grain boundaries, and its atoms are at rest, so it lacks a real film's own resistivity, and its resistance needn't rise with its thickness. A real liner is often amorphous, off its formula or oxidised. A small repeat has no widely spaced misfit dislocations, and fixes the crystals' orientation and strain."}, "layers_in_r²SCAN": {"lower CoSi": {"crystal": "B20", "surface_cells": 5, "principal_strains_in_the_plane_percent": [0.4, -1.5], "strain_along_the_normal_percent": 0.5}, "Ta": {"crystal": "bcc", "surface_cells": 12, "principal_strains_in_the_plane_percent": [3.2, -0.8], "height_from_its_lowest_atom_to_its_highest_A": 7.26, "mean_and_largest_distance_of_an_atom_from_its_crystal's_site_A": [0.11, 0.24], "least_angle_between_its_closest_rows_and_those_of_the_crystal_below_deg": 8}, "upper CoSi": {"crystal": "B20", "surface_cells": 5, "principal_strains_in_the_plane_percent": [0.4, -1.5], "strain_along_the_normal_percent": 0.5, "least_angle_between_its_closest_rows_and_those_of_the_crystal_below_deg": 8}, "atoms_added_to_the_lower_and_the_upper_lead's_perfect_face": [0, 0]}, "resistance": {"by_method": {"r²SCAN": {"specific_resistance_fOhm_m2": 49.8, "conductance_per_fOhm_m2": 0.01527, "perfect_crystal's_ballistic_conductance_per_fOhm_m2": 0.0636, "percent_of_channels_reflected": 76.0, "specific_resistance_by_spin_fOhm_m2": {"up": 93.4, "down": 94.1}, "change_in_the_resistance_on_every_other_k_point_percent": 18.3}, "PBEsol": {"specific_resistance_fOhm_m2": 40.6, "conductance_per_fOhm_m2": 0.01841, "perfect_crystal's_ballistic_conductance_per_fOhm_m2": 0.0727, "percent_of_channels_reflected": 74.7, "specific_resistance_by_spin_fOhm_m2": {"up": 80.3, "down": 80.3}, "program's_estimate_of_the_k_sum's_error_in_the_conductance_percent": 1.0}, "LDA": {"specific_resistance_fOhm_m2": 38.6, "conductance_per_fOhm_m2": 0.01927, "perfect_crystal's_ballistic_conductance_per_fOhm_m2": 0.0754, "percent_of_channels_reflected": 74.5, "specific_resistance_by_spin_fOhm_m2": {"up": 75.5, "down": 75.5}, "change_in_the_resistance_on_every_other_k_point_percent": -9.1}}, "range_across_methods_as_percent_of_their_mean": 25.9, "what_it_adds_to_a_via_of_10_by_10_nm_in_r²SCAN_ohm": 498, "spin": "r²SCAN's resistance is with spin, and with moments of up to 0.8 μB at or near the film. Without spin the same structure has 47.7 fΩ m² (4% less), though that slab has about 15 Å of each crystal, k-points that span 57 Å and Fermi–Dirac occupations at 300 K. PBEsol and LDA lost those moments, which may be an artefact of r²SCAN, so the value without spin is the one to compare across methods.", "r²SCAN_without_spin": {"specific_resistance_fOhm_m2": 47.7, "conductance_per_fOhm_m2": 0.01578, "perfect_crystal's_ballistic_conductance_per_fOhm_m2": 0.0636, "percent_of_channels_reflected": 75.2, "program's_estimate_of_the_k_sum's_error_in_the_conductance_percent": 1.0, "doubts": ["Some of these results are doubtful; see the notes after them."], "notes_on_the_results": {"doubts": ["In r²SCAN: a crystal has few channels. "]}}}, "adhesion": {"lower CoSi | Ta": {"work_of_adhesion_J_m2": {"r²SCAN": 3.92, "PBEsol": 4.17, "RPBE": 3.39}, "work_functions_of_the_parted_faces_in_r²SCAN_eV": {"lower half": 4.58, "upper half": 4.8}}, "Ta | upper CoSi": {"work_of_adhesion_J_m2": {"r²SCAN": 3.93, "PBEsol": 4.17, "RPBE": 3.4}, "work_functions_of_the_parted_faces_in_r²SCAN_eV": {"lower half": 4.8, "upper half": 4.58}}}, "with_copper_for_comparison": {"Cu(111) | 4 atomic planes of Ta(110) | Cu(111)": {"specific_resistance_fOhm_m2": {"r²SCAN": 1.41, "PBEsol": 1.27, "LAK": 1.63}, "work_of_adhesion_J_m2": {"r²SCAN": 3.49, "PBEsol": 3.61, "RPBE": 2.76}}}, "bonds_and_charges_in_r²SCAN": {"lower CoSi | Ta": {"spacing_of_the_two_first_layers_A": 2.06, "their_ranges_of_heights_A": [0.29, 0.37], "pairs_of_the_two_materials": {"Si-Ta": {"shortest_A": 2.45, "within_3.07_A": {"per_nm2": 20.0, "mean_A": 2.77}}, "Co-Ta": {"shortest_A": 2.36, "within_3.3_A": {"per_nm2": 25.3, "mean_A": 2.91}}}, "atoms_at_the_interface": {"lower CoSi": {"Co": {"atoms": 5, "mean_bader_charge_e": -0.84, "mean_hirshfeld_moment_muB": 0.03}, "Si": {"atoms": 5, "mean_bader_charge_e": 0.06, "mean_hirshfeld_moment_muB": 0.01}}, "Ta": {"Ta": {"atoms": 12, "mean_bader_charge_e": 0.33, "mean_hirshfeld_moment_muB": 0.01}}}}, "Ta | upper CoSi": {"spacing_of_the_two_first_layers_A": 2.06, "their_ranges_of_heights_A": [0.38, 0.29], "pairs_of_the_two_materials": {"Ta-Si": {"shortest_A": 2.44, "within_3.07_A": {"per_nm2": 20.0, "mean_A": 2.76}}, "Ta-Co": {"shortest_A": 2.34, "within_3.3_A": {"per_nm2": 25.3, "mean_A": 2.9}}}, "atoms_at_the_interface": {"Ta": {"Ta": {"atoms": 12, "mean_bader_charge_e": 0.34, "mean_hirshfeld_moment_muB": 0.0}}, "upper CoSi": {"Co": {"atoms": 5, "mean_bader_charge_e": -0.84, "mean_hirshfeld_moment_muB": -0.13}, "Si": {"atoms": 5, "mean_bader_charge_e": 0.07, "mean_hirshfeld_moment_muB": 0.0}}}}, "the leads' deeper relaxed planes": {"lower CoSi": {"Co": {"atoms": 20, "mean_bader_charge_e": -0.53, "mean_hirshfeld_moment_muB": -0.03}, "Si": {"atoms": 20, "mean_bader_charge_e": 0.54, "mean_hirshfeld_moment_muB": 0.0}}, "upper CoSi": {"Co": {"atoms": 20, "mean_bader_charge_e": -0.53, "mean_hirshfeld_moment_muB": -0.02}, "Si": {"atoms": 20, "mean_bader_charge_e": 0.54, "mean_hirshfeld_moment_muB": 0.0}}}, "net_bader_charge_e_per_nm2": {"lower CoSi": -4.7, "Ta": 9.4, "upper CoSi": -4.7}}, "notes": ["In r²SCAN: the sum over k-points may be over 5% off.", "In r²SCAN, PBEsol and LDA: a crystal has few channels. ", "In PBEsol and LDA: some or all of the moments that the run started with faded.", "The largest moment between the leads is 0.8 μB in r²SCAN, 0.0 μB in PBEsol and 0.0 μB in LDA.", "r²SCAN found moments of up to 1.1 μB in the stack, 1.1 μB in the lower half of cut 1, 1.1 μB in the upper half of cut 1, 1.1 μB in the lower half of cut 2 and 1.1 μB in the upper half of cut 2, counting the slab's far faces.", "RPBE found moments of up to 0.6 μB in the stack, 0.5 μB in the lower half of cut 1, 0.6 μB in the upper half of cut 1, 0.6 μB in the lower half of cut 2 and 0.6 μB in the upper half of cut 2, counting the slab's far faces."], "structure": {"about": "The relaxed slab. Its first 40 atoms and its next 40 are perfect crystal, which the lower and the upper lead continue.", "cell_A": [[9.6487, 0.0, 0.0], [0.0, 9.8377, 0.0], [0.0, 0.0, 44.0]], "atoms_A": [["Co", 7.881, 6.479, 9.619], ["Co", 0.162, 2.544, 9.619], ["Co", 2.091, 8.447, 9.619], ["Co", 4.021, 4.512, 9.619], ["Co", 5.951, 0.577, 9.619], ["Si", 7.702, 8.791, 9.576], ["Si", 9.632, 4.855, 9.576], ["Si", 1.913, 0.92, 9.576], ["Si", 3.842, 6.823, 9.576], ["Si", 5.772, 2.888, 9.576], ["Si", 0.221, 7.438, 8.751], ["Si", 2.151, 3.503, 8.751], ["Si", 4.081, 9.406, 8.751], ["Si", 6.011, 5.471, 8.751], ["Si", 7.94, 1.536, 8.751], ["Co", 0.001, -0.003, 8.701], ["Co", 1.931, 5.9, 8.701], ["Co", 3.86, 1.965, 8.701], ["Co", 5.79, 7.867, 8.701], ["Co", 7.72, 3.932, 8.701], ["Co", 8.119, 8.029, 7.418], ["Co", 0.4, 4.094, 7.418], ["Co", 2.33, 0.159, 7.418], ["Co", 4.26, 6.062, 7.418], ["Co", 6.19, 2.127, 7.418], ["Si", 8.298, 5.718, 7.374], ["Si", 0.579, 1.783, 7.374], ["Si", 2.509, 7.685, 7.374], ["Si", 4.439, 3.75, 7.374], ["Si", 6.368, 9.653, 7.374], ["Si", 0.341, 9.037, 6.55], ["Si", 2.27, 5.102, 6.55], ["Si", 4.2, 1.167, 6.55], ["Si", 6.13, 7.07, 6.55], ["Si", 8.06, 3.135, 6.55], ["Co", 0.561, 6.641, 6.5], ["Co", 2.491, 2.706, 6.5], ["Co", 4.421, 8.609, 6.5], ["Co", 6.35, 4.674, 6.5], ["Co", 8.28, 0.739, 6.5], ["Co", 2.02, 7.013, 33.784], ["Co", 3.949, 3.078, 33.784], ["Co", 5.879, 8.981, 33.784], ["Co", 7.809, 5.046, 33.784], ["Co", 0.09, 1.111, 33.784], ["Si", 1.799, 9.41, 33.834], ["Si", 3.729, 5.475, 33.834], ["Si", 5.659, 1.54, 33.834], ["Si", 7.588, 7.442, 33.834], ["Si", 9.518, 3.507, 33.834], ["Si", 0.108, 6.09, 34.659], ["Si", 2.038, 2.155, 34.659], ["Si", 3.968, 8.058, 34.659], ["Si", 5.897, 4.123, 34.659], ["Si", 7.827, 0.187, 34.659], ["Co", 9.578, 8.402, 34.702], ["Co", 1.859, 4.466, 34.702], ["Co", 3.789, 0.531, 34.702], ["Co", 5.719, 6.434, 34.702], ["Co", 7.648, 2.499, 34.702], ["Co", 1.46, 0.369, 35.985], ["Co", 3.389, 6.272, 35.985], ["Co", 5.319, 2.337, 35.985], ["Co", 7.249, 8.239, 35.985], ["Co", 9.179, 4.304, 35.985], ["Si", 1.68, 7.811, 36.035], ["Si", 3.61, 3.876, 36.035], ["Si", 5.54, 9.778, 36.035], ["Si", 7.469, 5.843, 36.035], ["Si", 9.399, 1.908, 36.035], ["Si", 9.16, 9.163, 36.86], ["Si", 1.442, 5.228, 36.86], ["Si", 3.371, 1.293, 36.86], ["Si", 5.301, 7.195, 36.86], ["Si", 7.231, 3.26, 36.86], ["Co", 9.339, 6.851, 36.903], ["Co", 1.62, 2.916, 36.903], ["Co", 3.55, 8.819, 36.903], ["Co", 5.48, 4.884, 36.903], ["Co", 7.409, 0.949, 36.903], ["Co", 7.972, 8.079, 16.114], ["Co", 0.419, 4.074, 16.267], ["Co", 2.525, 0.143, 16.087], ["Co", 4.275, 6.106, 16.269], ["Co", 6.258, 1.916, 16.198], ["Si", 8.268, 5.752, 16.199], ["Si", 0.726, 1.629, 16.167], ["Si", 2.482, 7.708, 16.148], ["Si", 4.481, 3.544, 16.254], ["Si", 6.185, 9.468, 15.982], ["Si", 0.38, 9.015, 15.629], ["Si", 2.351, 5.034, 15.71], ["Si", 4.286, 1.173, 15.302], ["Si", 6.095, 7.026, 15.431], ["Si", 8.109, 3.097, 15.733], ["Co", 0.556, 6.623, 15.401], ["Co", 2.537, 2.664, 15.331], ["Co", 4.364, 8.531, 15.151], ["Co", 6.348, 4.604, 15.448], ["Co", 8.346, 0.712, 15.341], ["Co", 7.885, 6.478, 14.039], ["Co", 0.143, 2.547, 14.094], ["Co", 2.04, 8.455, 14.004], ["Co", 4.015, 4.502, 14.12], ["Co", 5.968, 0.568, 13.926], ["Si", 7.714, 8.812, 13.934], ["Si", -0.003, 4.859, 14.036], ["Si", 1.932, 0.926, 13.954], ["Si", 3.81, 6.773, 13.969], ["Si", 5.821, 2.886, 14.017], ["Si", 0.209, 7.426, 13.202], ["Si", 2.152, 3.527, 13.214], ["Si", 4.07, 9.399, 13.104], ["Si", 6.003, 5.449, 13.226], ["Si", 7.949, 1.566, 13.196], ["Co", 0.013, 0.031, 13.117], ["Co", 1.923, 5.893, 13.118], ["Co", 3.878, 2.003, 13.098], ["Co", 5.806, 7.852, 13.073], ["Co", 7.733, 3.952, 13.14], ["Co", 8.138, 8.022, 11.812], ["Co", 0.405, 4.082, 11.851], ["Co", 2.319, 0.161, 11.813], ["Co", 4.266, 6.035, 11.832], ["Co", 6.199, 2.136, 11.823], ["Si", 8.301, 5.71, 11.797], ["Si", 0.576, 1.792, 11.788], ["Si", 2.499, 7.667, 11.777], ["Si", 4.447, 3.755, 11.79], ["Si", 6.379, 9.642, 11.754], ["Si", 0.34, 9.034, 10.961], ["Si", 2.267, 5.094, 10.97], ["Si", 4.203, 1.174, 10.959], ["Si", 6.128, 7.051, 10.96], ["Si", 8.066, 3.141, 10.982], ["Co", 0.555, 6.631, 10.915], ["Co", 2.487, 2.708, 10.917], ["Co", 4.411, 8.602, 10.903], ["Co", 6.354, 4.67, 10.916], ["Co", 8.284, 0.745, 10.91], ["Ta", 4.231, 8.137, 18.073], ["Ta", 1.64, 9.717, 18.272], ["Ta", 8.862, 1.703, 18.21], ["Ta", 6.493, 3.248, 18.244], ["Ta", 4.169, 4.853, 18.41], ["Ta", 1.782, 6.271, 18.16], ["Ta", 9.046, 7.939, 18.215], ["Ta", 6.7, 9.752, 18.361], ["Ta", 4.162, 1.457, 18.06], ["Ta", 1.845, 3.114, 18.176], ["Ta", 8.982, 4.74, 18.434], ["Ta", 6.595, 6.451, 18.153], ["Ta", 4.178, 6.497, 20.572], ["Ta", 1.764, 8.029, 20.543], ["Ta", 9.011, 9.713, 20.522], ["Ta", 6.585, 1.533, 20.577], ["Ta", 4.164, 3.114, 20.534], ["Ta", 1.748, 4.795, 20.556], ["Ta", 9.003, 6.468, 20.628], ["Ta", 6.591, 8.057, 20.558], ["Ta", 4.164, 9.698, 20.463], ["Ta", 1.754, 1.533, 20.545], ["Ta", 8.992, 3.132, 20.623], ["Ta", 6.592, 4.836, 20.568], ["Ta", 4.179, 4.806, 22.778], ["Ta", 1.767, 6.432, 22.882], ["Ta", 8.979, 8.082, 22.92], ["Ta", 6.58, 9.707, 22.813], ["Ta", 4.171, 1.452, 22.757], ["Ta", 1.769, 3.185, 22.847], ["Ta", 9.008, 4.851, 22.862], ["Ta", 6.578, 6.402, 22.874], ["Ta", 4.164, 8.094, 22.878], ["Ta", 1.734, 9.737, 22.777], ["Ta", 8.994, 1.475, 22.86], ["Ta", 6.577, 3.149, 22.856], ["Ta", 4.146, 3.071, 24.94], ["Ta", 1.768, 4.792, 25.32], ["Ta", 9.05, 6.536, 25.316], ["Ta", 6.451, 8.069, 25.111], ["Ta", 4.04, 0.04, 25.244], ["Ta", 1.682, 1.608, 25.119], ["Ta", 8.995, 3.194, 25.039], ["Ta", 6.604, 4.616, 25.248], ["Ta", 4.196, 6.266, 25.178], ["Ta", 1.829, 8.168, 25.019], ["Ta", 8.971, 9.672, 25.308], ["Ta", 6.629, 1.453, 25.167], ["Co", 1.49, 0.183, 27.159], ["Co", 3.26, 6.413, 27.318], ["Co", 5.312, 2.442, 27.105], ["Co", 7.383, 8.296, 27.293], ["Co", 9.157, 4.48, 27.157], ["Si", 1.458, 7.744, 27.397], ["Si", 3.559, 4.088, 27.19], ["Si", 5.645, 9.788, 27.213], ["Si", 7.387, 6.01, 27.279], ["Si", 9.416, 1.805, 27.162], ["Si", 9.224, 9.186, 28.068], ["Si", 1.401, 5.267, 28.037], ["Si", 3.349, 1.395, 27.612], ["Si", 5.305, 7.291, 27.782], ["Si", 7.295, 3.301, 27.684], ["Co", 9.279, 6.842, 28.268], ["Co", 1.583, 2.956, 27.943], ["Co", 3.579, 8.883, 28.043], ["Co", 5.479, 4.985, 28.05], ["Co", 7.441, 1.005, 28.054], ["Co", 2.007, 7.023, 29.482], ["Co", 3.933, 3.071, 29.269], ["Co", 5.874, 8.98, 29.361], ["Co", 7.772, 5.001, 29.36], ["Co", 0.119, 1.139, 29.369], ["Si", 1.834, 9.419, 29.426], ["Si", 3.726, 5.489, 29.428], ["Si", 5.658, 1.566, 29.353], ["Si", 7.562, 7.45, 29.497], ["Si", 9.514, 3.508, 29.366], ["Si", 0.104, 6.069, 30.31], ["Si", 2.053, 2.156, 30.164], ["Si", 3.975, 8.064, 30.223], ["Si", 5.884, 4.096, 30.183], ["Si", 7.833, 0.207, 30.226], ["Co", 9.596, 8.412, 30.339], ["Co", 1.864, 4.451, 30.279], ["Co", 3.824, 0.542, 30.266], ["Co", 5.726, 6.415, 30.301], ["Co", 7.661, 2.508, 30.277], ["Co", 1.471, 0.394, 31.567], ["Co", 3.403, 6.274, 31.588], ["Co", 5.305, 2.348, 31.548], ["Co", 7.236, 8.26, 31.589], ["Co", 9.175, 4.288, 31.571], ["Si", 1.688, 7.829, 31.655], ["Si", 3.609, 3.873, 31.6], ["Si", 5.535, 9.797, 31.619], ["Si", 7.461, 5.83, 31.634], ["Si", 9.403, 1.914, 31.614], ["Si", 9.156, 9.173, 32.46], ["Si", 1.447, 5.221, 32.442], ["Si", 3.371, 1.304, 32.427], ["Si", 5.297, 7.196, 32.447], ["Si", 7.222, 3.26, 32.426], ["Co", 9.332, 6.845, 32.504], ["Co", 1.625, 2.92, 32.485], ["Co", 3.557, 8.832, 32.495], ["Co", 5.472, 4.873, 32.483], ["Co", 7.406, 0.955, 32.486]]}, "run_times": ["r²SCAN relaxation of a bulk crystal, in our DFT code (8 atoms): 12 s on 8 vCPUs (AMD EPYC).", "r²SCAN relaxation of a bulk crystal, in our DFT code (1 atoms): 7 s on 16 vCPUs (AMD EPYC).", "r²SCAN relaxation of the bulk crystals on their common plane lattice, in our DFT code (8 atoms): 74 s on 16 vCPUs (AMD EPYC).", "search for the stack's forms with the learned potentials PET-MAD-XS and PET-MAD, 2 runs (248 atoms): 1,127 to 1,293 s each on 16 vCPUs (Intel Xeon).", "r²SCAN relaxation of the stack, in our DFT code, 5 runs (244 to 248 atoms): 55 to 76 s each on one H200.", "r²SCAN single point of a strained bulk crystal, in our DFT code (8 atoms): 81 s on 16 vCPUs (AMD EPYC).", "r²SCAN single point, in our DFT code, in which at least one calculation stopped for want of memory: 2,630 s on 60 vCPUs (Intel Xeon).", "r²SCAN single point, in our DFT code, 10 runs (100 to 248 atoms): 221 to 2,589 s each on one H100.", "r²SCAN relaxation of the stack, in our DFT code (248 atoms): 253 s on one H100.", "r²SCAN relaxation of one of the parted halves, in our DFT code, 2 runs (100 atoms): 164 to 208 s each on 16 vCPUs (AMD EPYC).", "r²SCAN single point, in our DFT code, in which at least one calculation stopped for want of memory, 2 runs: 622 to 904 s each on 16 vCPUs (AMD EPYC, Intel Xeon 6975P-C).", "r²SCAN relaxation of one of the parted halves, in our DFT code, 5 runs (100 to 148 atoms): 26 to 158 s each on one H100.", "PBEsol relaxation of a bulk crystal, in our DFT code (8 atoms): 13 s on 16 vCPUs (AMD EPYC).", "PBEsol single point, in our DFT code, 4 runs (100 to 248 atoms): 41 to 88 s each on one H100.", "RPBE relaxation of a bulk crystal, in our DFT code (8 atoms): 17 s on 16 vCPUs (AMD EPYC).", "RPBE single point, in our DFT code, 4 runs (100 to 248 atoms): 51 to 102 s each on one H100.", "r²SCAN relaxation of one of the parted halves, in our DFT code (148 atoms): 268 s on 32 vCPUs (AMD EPYC).", "PBEsol single point, in our DFT code (100 atoms): 819 s on 32 vCPUs (AMD EPYC 9755).", "RPBE single point, in our DFT code (100 atoms): 1,288 s on 32 vCPUs (Intel Xeon).", "r²SCAN transmission in our DFT code, 3 runs (468 atoms): 513 to 4,725 s each on one H100.", "transmission in our DFT code, with no result as it passed its time limit, 2 runs: 7,204 s each on one H100.", "r²SCAN transmission in our DFT code, in which at least one calculation stopped for want of memory: 6 s on 32 vCPUs (AMD EPYC 9755).", "PBEsol transmission in our DFT code, 2 runs (468 atoms): 1,181 to 5,918 s each on one H100.", "LDA transmission in our DFT code (468 atoms): 3,155 s on one H100.", "LDA transmission in our DFT code, in which at least one calculation stopped for want of memory: 2 s on 32 vCPUs (AMD EPYC)."]}